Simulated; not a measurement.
{"formula": "TaVO5", "space_group": "P2_1/c", "property": "point defect", "of": {"defect": "V vacancy", "site": ["V", "4e", 0.1544, 0.7406, 0.562]}, "method": {"name": "HSE06 supercell at one k-point, with the atoms held where r²SCAN left them after a search in PBEsol, and corrected for its size", "program": "VASP 6.6.1, with our DFT code for the band gap and the permittivities, and pydefect 0.10.1 for the correction", "known_error": "This sort of defect wasn't checked systematically, but donors' levels deeper than 0.1 eV were 0.3 eV from measured ones on average, and anion vacancies' 0.5 eV."}, "notes": ["Each charge's spin was chosen at a k-point that splits degenerate levels, and in PBEsol unless another came close there, so a higher one may be the true one. Only the nearest neighbours are listed, so longer bonds may be left out.", "The remaining notes are on the crystal's structure and ground state.", "In our tests on thirteen oxides of pentavalent V, the gap in r²SCAN was from 13% narrower than the measured one to 30% wider, and more often wider."], "caution": "Some of these results are doubtful; see the notes after them.", "values": {"host_band_gap_eV": 3.6, "stable_charges": null, "transition_levels": [{"charges": "+3/+2", "above_valence_band_eV": 0.17, "below_conduction_band_eV": 3.43}, {"charges": "+2/0", "above_valence_band_eV": null, "below_conduction_band_eV": null}, {"charges": "0/-1", "above_valence_band_eV": 2.21, "below_conduction_band_eV": 1.39}, {"charges": "-1/-5", "above_valence_band_eV": 2.72, "below_conduction_band_eV": 0.88}]}, "structure": {"cell": {"a": 13.778, "b": 5.53, "c": 13.901, "beta": 120.34}, "sites": [["Ta", "4e", 0.0587, 0.2472, 0.3578], ["Ta", "4e", 0.4413, 0.7486, 0.7991], ["V", "4e", 0.1544, 0.7406, 0.562], ["V", "4e", 0.3457, 0.2424, 0.9076], ["O", "4e", 0.0054, 0.5197, 0.2604], ["O", "4e", 0.0768, 0.7452, 0.1268], ["O", "4e", 0.1194, 0.5251, 0.9724], ["O", "4e", 0.128, 0.0237, 0.9925], ["O", "4e", 0.2045, 0.248, 0.3654], ["O", "4e", 0.2953, 0.7425, 0.1611], ["O", "4e", 0.3749, 0.522, 0.3669], ["O", "4e", 0.378, 0.0234, 0.3509], ["O", "4e", 0.423, 0.2371, 0.5499], ["O", "4e", 0.4971, 0.0192, 0.757]], "relaxed_in": "r²SCAN", "starting_structure": "a calculated one from the Materials Project"}, "ground_state": {"method": "r²SCAN", "program": "our DFT code", "energy_above_hull_meV_per_atom": 0, "magnetic_order": "none"}, "notes_on_the_results": {"notes": ["Charges from +3 to −5 were calculated, in a supercell of 112 atoms whose images lie 11.1 Å apart. There, at one mean-value k-point, away from Γ, VASP relaxed 72 defect structures with PBEsol, and then, with r²SCAN, the best at each charge that the defect held. A relaxation stops, often at its first step in the second functional, once it is predicted to gain under 4 meV more in the first or 8 meV in the second, and that gain is counted. One that runs out of steps may have up to 50 meV left. The size correction (after Kumagai and Oba) uses a static permittivity of 25 to 44 by axis. Of two sites it is on the one that is lowest at a charge of −5, by 0.00 eV in PBEsol. Its other charges were started only there, and on another site its levels may differ.", "VASP then ran HSE06 on nine of the defect's structures and on the perfect cell, with the atoms held. Those are the states that were stable in r²SCAN or might become so, and the hybrid hasn't tested any other charge. The valence-band top is the perfect cell's highest level, moved by r²SCAN's step from its k-point to the true top, and the gap of 3.6 eV is HSE06's by our DFT code. These values leave out spin–orbit coupling, which hardly changes the ground state's gap.", "The study in r²SCAN has these doubts. The closed shell at a charge of +1 came out unstable beside a stable open one, from whose structure it wasn't started. So a lower form or spin of it may have been missed, and its energy and levels aren't settled. That charge may be the lowest in mid-gap, so the energy there isn't settled. The hybrid ran only on its structures, so a level beside a charge of +1 isn't settled here either.", "As the Fermi level rises through the gap, the defect's charge seems to go from +3 to +2, then 0, then −1, then −5. (+3/+2) lies 0.17 eV above the valence-band top and 3.43 eV below the conduction-band bottom. (+2/0) isn't settled, and came out 2.11 eV above the valence-band top and 1.49 eV below the conduction-band bottom. It takes more than one electron at once (negative U), and there the charge +1 lies 0.11 eV higher. (0/−1) lies 2.21 eV above the valence-band top and 1.39 eV below the conduction-band bottom. (−1/−5) lies 2.72 eV above the valence-band top and 0.88 eV below the conduction-band bottom. It takes more than one electron at once (negative U), and there the charge −2 lies 0.49 eV higher, −3 lies 0.50 eV higher and −4 lies 0.60 eV higher.", "Counting from the valence-band top, the study from r²SCAN's energies, in the same gap, has (+3/+2) at 0.70 eV; (+2/0) at 2.12 eV; (0/−1) at 2.14 eV; (−1/−5) at 2.58 eV. Not all of that study's levels are settled.", "At a charge of −5, its 4 nearest O (at first 1.69 to 1.72 Å away) move by up to 0.4 Å outwards. At a charge of −1, with two unpaired electrons and 96% of the atoms' spin on two O, one O atom nearby moves 1.5 Å, into the empty site, and then has 1 O at 1.22 Å. At a charge of 0, with one unpaired electron and 80% of the atoms' spin on two O, one O atom nearby moves 2.2 Å, into the empty site, and then has 2 O at 1.33 to 1.38 Å. At a charge of +2, with one unpaired electron and 78% of the atoms' spin on two O, one O atom nearby moves 3.0 Å, into the empty site, and then has 1 O at 1.30 Å, while one other O atom moves 1.6 Å, and 4 atoms have between them formed 2 O–O bonds of 1.30 Å. At a charge of +3, one O atom nearby moves 2.1 Å, into the empty site, and then has 1 O at 1.24 Å, while one other O atom moves 1.7 Å, and 4 atoms have between them formed 2 O–O bonds of 1.24 Å.", "At a charge of +2, HSE06 leaves a force of 1.5 eV/Å, net of any in the perfect cell, on an atom, so that state might gain up to some tenths of an eV by relaxing.", "At a charge of −3 or above, the vacancy's holes can bond the anions around it in many ways. So further starting structures brought those anions together, or moved one towards the empty site. The most promising new structures, if any, were also relaxed in r²SCAN, and count where it finds them clearly lower. A still lower one isn't ruled out. That near the valence-band top, and at so high a charge, (+3/+2) may not lie in the gap at all, given the error of the correction for the cell's size. At a charge of −5 the correction for the cell's size is 1.1 eV. It takes the charge as a point, and hasn't been tested here at so high a charge, so what rests on that state is less sure than usual.", "In the study in r²SCAN, the last hole at a charge of +3 is bound hardly more deeply, if at all, than one that traps itself in the perfect crystal, which gains 0.56 eV with its self-interaction avoided. So it may belong or pass to the host, and that charge may not be stable. In such a compound of Ta and V, HSE06's gap may be too wide as well as too narrow, and the levels' depths err with it."]}, "run_times": {"this_property": ["Our DFT code, HSE06 single point (56 atoms, 8 k-points): 3.6 min on 32 vCPUs (AMD EPYC).", "Our DFT code, r²SCAN single point with band energies (56 atoms, 30 k-points, bands at 4 k-points): 22 s on 16 vCPUs (AMD EPYC).", "Our DFT code, r²SCAN DFPT Γ-point phonons, permittivity and Born charges with their ground state (56 atoms, 16 k-points, further k-points of its own for the field's response): 8.1 min on 16 vCPUs (AMD EPYC).", "pydefect, finite-size charge corrections, 87 runs: 2 to 5 s each on 4 vCPUs, summing to 4.1 min.", "Its runs, timed or not, include those on the perfect crystal, and the semilocal search for the defect's structures."]}}